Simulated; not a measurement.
{"formula": "CsSrCl3", "space_group": "Pm-3m", "property": "refractive index and optical absorption", "method": {"name": "r²SCAN+rVV10 by independent particles, moved to HSE06's gap, without excitons, local fields, phonons or spin–orbit coupling", "program": "dft", "known_error": "In our tests on 54 crystals with direct gaps over 1.2 eV, it missed the refractive index measured below the gap by 3% on average, while Abbe numbers were about a quarter too high, and absorption near the edge was often only half the measured."}, "notes": ["The onsets rest on HSE06's gap, which is too narrow in such halides, and leave out excitons, which lower a real edge and so take back part of that error. In our tests on five, that gap lay from 1.5 eV under the measured edge of absorption to 0.3 above it.", "The remaining notes are on the crystal's structure and ground state.", "The gap of a halide in r²SCAN+rVV10 is typically 25 to 35% too narrow, by our tests."], "caution": "The crystal's structure or ground state is in some doubt; see the notes after the results.", "values": {"refractive_index_at_long_wavelengths": 1.61, "electronic_permittivity": 2.59, "refractive_index_at_589_nm": 1.63, "abbe_number": 47, "onset_of_direct_absorption_at_1_per_μm_eV": 6.62, "onset_above_band_gap_eV": 0.21, "onset_of_direct_absorption_at_10_per_μm_eV": 7.45, "direct_absorption_at_589_nm_per_μm": 0, "efficiency_of_an_ideal_solar_cell_0.5_μm_thick_by_direct_absorption_percent": 0.0}, "structure": {"cell": {"a": 5.624}, "sites": [["Cs", "1a", 0, 0, 0], ["Sr", "1b", 0.5, 0.5, 0.5], ["Cl", "3c", 0, 0.5, 0.5]], "relaxed_in": "r²SCAN+rVV10", "starting_structure": "a calculated one from the Materials Cloud three-dimensional crystals database, as copied in the data set Massive Atomic Diversity"}, "ground_state": {"method": "r²SCAN+rVV10", "program": "dft", "energy_above_hull_meV_per_atom": 36, "magnetic_order": "none"}, "notes_on_the_results": {"notes": ["Every transition is moved up by 0.71 eV, which makes the least direct gap 6.60 eV, as in HSE06. The band gap in HSE06 is 6.41 eV, and without phonons nothing is absorbed between the two.", "The transition across r²SCAN+rVV10's least direct gap, at Γ, is allowed: its Kane energy 2|p|²/m is 6.27 eV, as a mean over polarisations. That is summed over the 3 transitions within about 0.03 eV of the lowest.", "Up to 14 eV, the mean ε₂, smoothed, has peaks of 5.4 at 8.4 eV and 3.2 at 10.7 eV.", "The remaining notes are on the crystal's structure and ground state.", "Another structure of this formula, one from the Materials Project in space group Pnma, lies 17 meV per atom below the crystal."]}, "run_times": {"this_property": ["HSE06 single point (5 atoms, 32 k-points): 7 s on 16 vCPUs (AMD EPYC).", "r²SCAN+rVV10 single point with independent-particle optics, 2 runs (5 atoms, 5×5×5 k-mesh): 9 s (1 k-point for the optics, 24 empty bands) and 47 s (39 empty bands) on 4 vCPUs.", "Together these used 5.6 vCPU-minutes."]}}